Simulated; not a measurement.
{"formula": "CsAg3Cl4", "space_group": "Cmmm", "property": "effective masses", "method": {"name": "r²SCAN+rVV10 without spin–orbit coupling or phonons, as the bare bands' conductivity masses, averaged over each edge's carriers at 300 K", "program": "The DFT code and BoltzTraP2 26.3.1"}, "notes": ["A carrier's mass is the harmonic mean over directions.", "The distance to the next band is the least at one k-point, among the states within 0.1 eV of the edge.", "Values are capped at 50 mₑ. A heavier mass is only rough, and the interpolation's noise can make it far too light.", "Coordinates of k are in the reciprocal axes of the conventional cell.", "The remaining notes are on the crystal's structure and ground state.", "r²SCAN+rVV10 puts Cu's and Ag's filled d levels too high, so such a compound's gap is typically 1 to 2 eV too narrow, and can close."], "caution": "Some of these results are doubtful; see the notes after them.", "values": {"electron_mass_mₑ": 0.39, "electron_masses_by_direction_mₑ": {"along a": 0.28, "along b": 0.37, "along c": 0.73}, "electron_density_of_states_mass_mₑ": 0.41, "effective_density_of_conduction_states_at_300_K_per_cm3": 6.7e+18, "conduction_bottom_at": "Γ", "distance_to_the_next_conduction_band_eV": 1.81, "hole_mass_mₑ": 0.91, "hole_masses_by_direction_mₑ": {"along a": 0.51, "along b": 0.76, "along c": "over 50"}, "hole_density_of_states_mass_mₑ": 2.2, "effective_density_of_valence_states_at_300_K_per_cm3": 8.1e+19, "valence_top_at": "zone-boundary point k = (0, 1, 0.5)", "distance_to_the_next_valence_band_eV": 0.62}, "structure": {"cell": {"a": 7.552, "b": 14.961, "c": 3.997}, "sites": [["Cs", "2a", 0, 0, 0], ["Ag", "2c", 0.5, 0, 0.5], ["Ag", "4j", 0, 0.2427, 0.5], ["Cl", "8q", 0.2365, 0.3708, 0.5]], "relaxed_in": "r²SCAN+rVV10", "starting_structure": "a calculated one from the Alexandria database"}, "ground_state": {"method": "r²SCAN+rVV10", "program": "dft", "energy_above_hull_meV_per_atom": 130, "magnetic_order": "none"}, "notes_on_the_results": {"notes": ["Holes, whose edge lies at the zone-boundary point k = (0, 1, 0.5): 0.51 mₑ along a, 0.76 along b and 66 along c, with a harmonic mean of 0.91. Their density-of-states mass, with all bands and valleys, is 2.19 mₑ. At the edge's own wavevector, the next band lies 0.76 eV lower. Among the states within 0.1 eV of the edge, that vertical distance falls to about 0.62 eV.", "The gap of these bands, 1.30 eV, is well under HSE06's with spin–orbit coupling, 2.25, so a light band's mass is probably too light."], "on_the_method": {"known_error": "These bands' gap is far from HSE06's, which our tests don't cover, and a light band's mass can then be off by a factor of two or more."}}, "run_times": {"this_property": ["r²SCAN+rVV10 single point with band energies (8 atoms, 54 k-points, bands at 48 k-points): 21 s on 4 vCPUs (Intel Xeon).", "r²SCAN+rVV10 single point with band energies, 5 runs (8 atoms, 54 k-points): from 8 s to 19 s (both of those: bands at 320 k-points) on 16 vCPUs (Intel Xeon), summing to 61 s.", "BoltzTraP2, band interpolation and Boltzmann transport (8 atoms, 2 bands, 556 irreducible k-points): 15 s on 4 vCPUs (AMD EPYC).", "Together these used 19 vCPU-minutes."]}}